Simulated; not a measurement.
{"formula": "TiGeMoO6", "space_group": "P-31c", "property": "lattice thermal conductivity", "of": {"temperature_K": 300}, "method": {"name": "the phonons' Boltzmann equation with three-phonon, four-phonon and isotope scattering but none by spins, and wave-like tunnelling between branches, on forces from r²SCAN+U", "program": "The DFT code, phono3py 4.13 and FourPhonon 1.3, with our own scripts for the force constants", "known_error": "In our test of r²SCAN near 300 K on 44 crystals that are bonded in three dimensions, it lay typically 13% above single crystals' measured values and 50% above polycrystals', and one in ten was off by a factor of 2. None of those was a metal or a magnet, or held hydrogen."}, "notes": ["The crystal is taken as perfectly ordered, and any mixing of its elements on one kind of site, as in a solid solution, would usually lower the conductivity, and greatly if their masses differ widely.", "The conductivity is a mean over directions, for the perfect lattice as it is at 0 K, whether or not that survives to this temperature.", "The force constants were fitted to the forces in 40 randomly displaced supercells, with Born charges found by perturbation theory with PBEsol+U, on the crystal as relaxed in that, with a U of 4.38 eV on Mo.", "The strongest bonds set the cubic forces' share, which says little of a loosely held atom.", "The carriers' medians are weighted by the heat that each mode carries, and that of the free path needn't be the product of the other two. These medians follow whichever modes still carry the heat, so more scattering can raise them.", "Branches are counted from the lowest at each wavevector.", "The phonons' mesh has 405 wavevectors, and a listed mode's share of the heat is that of all its equivalent wavevectors together. The modes nearest Γ also stand for the longer waves that the mesh misses, so their shares, and those of the lowest frequencies, depend on the mesh.", "Tunnelling between branches is in the conductivity, and is left out of the shares of the heat and of the medians.", "The heat capacity and the diffusivity too are the vibrations' alone.", "Wavevectors q are in the reciprocal axes of the conventional cell.", "The remaining notes are on the crystal's structure and ground state.", "The gap in r²SCAN+U may be too narrow, but a U on Mo or W can also open a gap in a crystal that is really a metal.", "r²SCAN+U can choose the wrong magnetic order, or give one to a crystal that really has none."], "values": {"conductivity_W_per_m_K": 9.1, "conductivity_by_axis_W_per_m_K": {"a": 8.8, "b": 8.8, "c": 9.8}, "isotopically_pure_conductivity_W_per_m_K": 9.2, "conductivity_in_100_nm_grains_W_per_m_K": 6.4, "conductivity_by_axis_within_one_100_nm_grain_W_per_m_K": {"a": 6.2, "b": 6.2, "c": 6.6}, "frequency_below_which_heat_is_carried_in_100_nm_grains_cm-1": {"50%": 119, "90%": 271}, "percent_of_heat_by_the_lowest_three_branches_in_100_nm_grains": 51, "lattice_thermal_diffusivity_mm2_per_s": 3.1, "isochoric_heat_capacity_MJ_per_m3_K": 2.94, "heat_carriers": {"median_free_path_nm": 31, "median_speed_km_per_s": 3.9, "median_lifetime_ps": 6.8, "percent_of_heat_capacity_that_carries_half_the_heat": 0.96}, "frequency_below_which_heat_is_carried_cm-1": {"50%": 90, "90%": 228}, "percent_of_heat_by_frequency_cm-1": {"0 to 50": 20, "50 to 100": 37, "100 to 150": 16, "150 to 200": 12, "200 to 250": 7, "250 to 300": 2, "300 to 350": 2, "over 350": 4}, "percent_of_heat_by_branch": {"1": 23, "2": 20, "3": 22, "4": 4, "5": 5, "6": 2, "7 to 54": 24}, "modes_that_carry_the_most_heat": [{"branch": 1, "at": "q = (1/9, 0, 1/5)", "equivalent_wavevectors": 12, "frequency_cm-1": 45, "speed_km_per_s": 3.8, "lifetime_ps": 44, "percent_of_heat": 7.9}, {"branch": 3, "at": "q = (1/9, 0, 0)", "equivalent_wavevectors": 6, "frequency_cm-1": 73, "speed_km_per_s": 8.2, "lifetime_ps": 15, "percent_of_heat": 7.4}, {"branch": 3, "at": "q = (0, 0, 1/5)", "equivalent_wavevectors": 2, "frequency_cm-1": 55, "speed_km_per_s": 7.2, "lifetime_ps": 45, "percent_of_heat": 5.2}, {"branch": 2, "at": "q = (1/9, 0, 0)", "equivalent_wavevectors": 6, "frequency_cm-1": 38, "speed_km_per_s": 4.3, "lifetime_ps": 36, "percent_of_heat": 4.8}, {"branch": 3, "at": "q = (1/9, 0, 1/5)", "equivalent_wavevectors": 12, "frequency_cm-1": 90, "speed_km_per_s": 7.5, "lifetime_ps": 6.8, "percent_of_heat": 4.6}, {"branch": 2, "at": "q = (1/9, 0, 1/5)", "equivalent_wavevectors": 12, "frequency_cm-1": 48, "speed_km_per_s": 4.3, "lifetime_ps": 16, "percent_of_heat": 3.5}, {"branch": 1, "at": "q = (1/9, 0, 2/5)", "equivalent_wavevectors": 12, "frequency_cm-1": 68, "speed_km_per_s": 3.8, "lifetime_ps": 17, "percent_of_heat": 2.3}, {"branch": 1, "at": "q = (1/9, 0, 0)", "equivalent_wavevectors": 6, "frequency_cm-1": 34, "speed_km_per_s": 4.0, "lifetime_ps": 18, "percent_of_heat": 2.1}], "heat_capacity_weighted_anharmonic_linewidth_percent_of_frequency": 2.1, "cubic_forces_at_classical_thermal_displacements_percent_of_harmonic": 13, "four_phonon_percent_of_heat_carrying_phonons_scattering": 4, "tunnelling_percent_of_conductivity": 8}, "structure": {"cell": {"a": 4.93, "c": 8.86}, "sites": [["Ti", "2c", "1/3", "2/3", 0.25], ["Ge", "2d", "2/3", "1/3", 0.25], ["Mo", "2b", 0, 0, 0], ["O", "12i", 0.01, 0.3471, 0.6334]], "relaxed_in": "r²SCAN+U (U = 1.4 eV on Ti and 2.7 eV on Mo)", "starting_structure": "a calculated one from the Alexandria database"}, "ground_state": {"method": "r²SCAN+U", "program": "dft", "energy_above_hull_meV_per_atom": 80, "magnetic_order": "antiferromagnetic"}, "notes_on_the_results": {"notes": ["The forces are those of the antiferromagnetic state that was calculated, at 0 K. Its spins or orbitals then have less symmetry than the crystal, so the fit averages the force constants over their domains, and misses the harmonic forces by 1.3%. Heat that the spins carry is left out, and so is their scattering of phonons. That scattering would lower the lattice's part, above all where the spins are disordered. In our test at 300 K, MnF₂, MnO and MnTe, and NiO and Fe₂O₃ with a U, came out at 0.7 to 1.4 times their measured conductivities, but Cr₂O₃ at 3.4 times.", "The conductivity would be 4% higher without four-phonon scattering, and 1% higher in the relaxation-time approximation.", "Our own correction for the longest sound waves, which phono3py's mesh samples poorly, gives 14% of the conductivity.", "The grains' walls are taken to scatter every phonon. The conductivity in grains includes 0.70 W/(m K) of tunnelling, which was calculated again with the walls' scattering added to the modes' widths. The values by axis within one grain include tunnelling.", "Tunnelling isn't calculated again for the mean values without four-phonon scattering and with one isotope of each element, but is held at 0.70 W/(m K).", "By the fitted force constants, the lowest optical mode at Γ is 135 cm⁻¹, moving the atoms mostly along c, with 61% of its kinetic energy on Ge and 35% on Ti; and the lowest mode of the waves that double the cell, at A, is 79 cm⁻¹, moving the atoms mostly perpendicular to c, with 31% of its kinetic energy on Mo, 30% on O, 22% on Ge and 16% on Ti. A mode can be low because its atoms are heavy, so these shares needn't show which atom is held most loosely.", "A separate calculation of its harmonic spectrum, by frozen waves, found no imaginary mode at its own wavevectors."]}, "run_times": {"this_property": ["Drawing of randomly displaced supercells: 4 s on 4 vCPUs (Intel Xeon).", "r²SCAN+U single point, 44 runs (spin-polarised): from 44 s (144 atoms, 4 k-points) to 8.8 min (180 atoms, 2×2×2 k-mesh) on 16 vCPUs, summing to 2.0 h.", "PBEsol+U single point, 2 runs (36 atoms, 24 k-points, spin-polarised): 25 to 39 s each on 4 vCPUs (Intel Xeon).", "PBEsol+U single point (36 atoms, 108 k-points, spin-polarised): 62 s on 16 vCPUs (Intel Xeon).", "PBEsol+U search for the lowest filling of the orbitals (36 atoms, 12 k-points, spin-polarised, light settings): 4.3 min on 4 vCPUs (Intel Xeon).", "PBEsol+U relaxation (36 atoms, 24 k-points, spin-polarised, 7 steps): 33 s on 16 vCPUs (Intel Xeon).", "PBEsol+U single point with band energies, 2 runs (36 atoms, 108 k-points, spin-polarised): 19 s (bands at 21 k-points) and 65 s (bands at 73 k-points) on 16 vCPUs.", "PBEsol+U DFPT permittivity and Born charges with their ground state (36 atoms, 60 k-points, further k-points of its own for the field's response, spin-polarised): 6.1 min on 16 vCPUs (Intel Xeon).", "phono3py and FourPhonon, phonon Boltzmann transport with three-phonon scattering and randomly sampled four-phonon processes, after a fit of force constants to given forces (18 atoms, 405 three-phonon q-points): 4.4 min on 16 vCPUs (AMD EPYC).", "Together these used 36 vCPU-hours."]}}